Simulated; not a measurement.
{"formula": "MgPd2Te", "space_group": "P4/mmm", "property": "relaxed structure and formation energy", "method": {"name": "r²SCAN", "program": "our DFT code", "known_error": "On compounds other than oxides and halides in our tests, it missed measured formation enthalpies by 0.06 eV per atom and volumes by 1.6% on average. Its competing phases and elements may have used any of our builds. Put on one zero, their energies agreed within 0.13 meV per atom in nine of ten, but about one magnetic run in fifty ended in another state."}, "notes": ["A learned potential took the relaxation's first steps, and DFT finished it. No distortion of lower symmetry was looked for, except any that an order of spins or orbitals brings, so the crystal may be unstable against one.", "The values with spin–orbit coupling rest on a further run, with no atom moved. All the others leave it out. In our tests on six compounds, our DFT code and VASP differed by 0.01 eV per atom on average in the coupling's effect on the formation energy.", "The hull is built from a list of measured and predicted phases of these elements, in the same method. Most of those were relaxed by a learned potential and then loosely by DFT, which in a few left the potential's cell as it was.", "In our tests the cohesive energies of 22 transition metals missed by 0.4 eV per atom on average, and a compound carries its elements' errors in proportion.", "The states at the Fermi level are averaged over about 0.1 eV.", "The formation energy is relative to hcp Mg, fcc Pd (ferromagnetic in r²SCAN, unlike the real metal; the moments lower that metal by about 10 meV per Pd atom) and trigonal Te.", "Our list of phases has no other structure of this formula, so none was compared."], "structure": {"cell": {"a": 4.278, "c": 3.852}, "sites": [["Mg", "1a", 0, 0, 0], ["Pd", "2e", 0, 0.5, 0.5], ["Te", "1c", 0.5, 0.5, 0]], "relaxed_in": "r²SCAN", "before_relaxation": {"source": "a calculated one from the Alexandria database", "space_group": "P4/mmm", "cell": {"a": 4.362, "c": 3.783}, "sites": [["Mg", "1a", 0, 0, 0], ["Pd", "2e", 0, 0.5, 0.5], ["Te", "1c", 0.5, 0.5, 0]]}}, "values": {"formation_energy_eV_per_atom": -0.496, "energy_above_hull_meV_per_atom": 148, "cohesive_energy_eV_per_atom": 3.54, "band_gap_eV": 0.0, "states_at_fermi_level_per_eV_per_atom": 0.3, "unenhanced_sommerfeld_coefficient_mJ_per_K2_per_mol_of_atoms": 0.72, "density_g_per_cm3": 8.59, "volume_Å3_per_atom": 17.62, "magnetic_order": "none", "formation_energy_with_spin_orbit_eV_per_atom": -0.483, "band_gap_with_spin_orbit_eV": 0.0, "states_at_fermi_level_with_spin_orbit_per_eV_per_atom": 0.31, "dimensions_of_bonding": 3, "is_polar": false, "nearest_neighbours_Å": {"Mg–Pd": 2.88, "Pd–Te": 2.88}, "neighbours": {"Mg": "8 Pd at 2.88 Å and 4 Te at 3.02 Å", "Pd": "4 Mg at 2.88 Å, 4 Te at 2.88 Å and 4 Pd at 3.02 Å", "Te": "8 Pd at 2.88 Å and 4 Mg at 3.02 Å [TePd₈Mg₄ cuboctahedron]"}, "shortest_distances_of_other_pairs_Å": {"Mg–Mg": 3.85}, "lowest_mixture_of_other_formulas": [{"formula": "MgPd5Te", "space_group": "P4/mmm", "share_of_atoms": 0.7, "formation_energy_eV_per_atom": -0.465, "structure_is_from": "OQMD"}, {"formula": "MgTe", "space_group": "P6_3mc", "share_of_atoms": 0.3, "formation_energy_eV_per_atom": -1.061, "structure_is_from": "the Materials Project"}], "energy_above_that_mixture_meV_per_atom": 148}, "notes_on_the_results": {"notes": ["Through its 4 Te, Mg shares edges with 4 Mg and 8 Pd, and corners with 4 Mg (Mg–Te–Mg 180°) and 16 Pd. Through its 4 Te, Pd shares edges with 4 Mg and 8 Pd, and corners with 8 Mg and 12 Pd (Pd–Te–Pd 117 to 180°).", "No lower state came from starting with parallel spins."]}, "run_times": {"relaxation_and_ground_state": ["The learned potential PET-MAD, first guess at the structure, which DFT may not use (4 atoms): 15 s on 4 vCPUs (AMD EPYC).", "Our DFT code, r²SCAN single point, 4 runs (4 atoms): from 7 s (432 k-points, light settings) to 9 s (432 k-points, spin-polarised, light settings) on 4 vCPUs (AMD EPYC), summing to 31 s.", "Our DFT code, r²SCAN relaxation, 2 runs (4 atoms, 504 k-points): 7 s (2 steps) and 17 s (6 steps) on 4 vCPUs (AMD EPYC).", "Our DFT code, r²SCAN relaxation (4 atoms, 2,904 k-points, 5 steps): 11 s on 16 vCPUs (AMD EPYC).", "Our DFT code, r²SCAN single point with band energies (4 atoms, 600 k-points, bands at 283 k-points): 13 s on 4 vCPUs (AMD EPYC).", "Our DFT code, r²SCAN single point with density of states (4 atoms, 2,000 k-points): 18 s on 4 vCPUs (AMD EPYC).", "Our DFT code, r²SCAN+SOC single point with density of states (4 atoms, 2,000 k-points): 19 s on 16 vCPUs (AMD EPYC).", "Together these used 15 vCPU-minutes."]}}